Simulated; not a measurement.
{"formula": "NaLiTe", "space_group": "Pnma", "property": "lattice thermal conductivity", "of": {"temperature_K": 300}, "method": {"name": "the phonons' Boltzmann equation with three-phonon, four-phonon and isotope scattering, and wave-like tunnelling between branches, on forces from r²SCAN+rVV10", "program": "The DFT code, phono3py 4.13 and FourPhonon 1.3, with our own scripts for the force constants", "known_error": "In our test of r²SCAN near 300 K on 44 crystals that are bonded in three dimensions, it lay typically 13% above single crystals' measured values and 50% above polycrystals', and one in ten was off by a factor of 2."}, "notes": ["The conductivity is a mean over directions, for the perfect lattice as it is at 0 K, whether or not that survives to this temperature.", "The force constants were fitted to the forces in 118 randomly displaced supercells, with Born charges found by perturbation theory with r²SCAN.", "The strongest bonds set the cubic forces' share, which says little of a loosely held atom.", "The carriers' medians are weighted by the heat that each mode carries, and that of the free path needn't be the product of the other two. These medians follow whichever modes still carry the heat, so more scattering can raise them.", "Branches are counted from the lowest at each wavevector.", "The phonons' mesh has 637 wavevectors, and a listed mode's share of the heat is that of all its equivalent wavevectors together. The modes nearest Γ also stand for the longer waves that the mesh misses, so their shares, and those of the lowest frequencies, depend on the mesh.", "Tunnelling between branches is in the conductivity, and is left out of the shares of the heat and of the medians.", "Wavevectors q are in the reciprocal axes of the conventional cell.", "The values leave out spin–orbit coupling.", "The remaining notes are on the crystal's structure and ground state.", "The gap in r²SCAN+rVV10 is typically 20 to 30% too narrow, by our tests.", "With spin–orbit coupling a gap in r²SCAN+rVV10 is usually too narrow, so it needn't be nearer the real one than the gap without."], "values": {"conductivity_W_per_m_K": 2.4, "conductivity_by_axis_W_per_m_K": {"a": 2.4, "b": 2.5, "c": 2.3}, "isotopically_pure_conductivity_W_per_m_K": 2.4, "conductivity_in_100_nm_grains_W_per_m_K": 1.7, "conductivity_by_axis_within_one_100_nm_grain_W_per_m_K": {"a": 1.6, "b": 1.9, "c": 1.6}, "frequency_below_which_heat_is_carried_in_100_nm_grains_cm-1": {"50%": 51, "90%": 89}, "percent_of_heat_by_the_lowest_three_branches_in_100_nm_grains": 60, "lattice_thermal_diffusivity_mm2_per_s": 1.5, "isochoric_heat_capacity_MJ_per_m3_K": 1.6, "heat_carriers": {"median_free_path_nm": 18, "median_speed_km_per_s": 1.9, "median_lifetime_ps": 11, "percent_of_heat_capacity_that_carries_half_the_heat": 1.5}, "frequency_below_which_heat_is_carried_cm-1": {"50%": 43, "90%": 84}, "percent_of_heat_by_frequency_cm-1": {"0 to 20": 18, "20 to 30": 17, "30 to 40": 11, "40 to 50": 14, "50 to 60": 10, "60 to 70": 8, "70 to 80": 8, "80 to 90": 7, "90 to 100": 4, "over 100": 3}, "percent_of_heat_by_branch": {"1": 25, "2": 17, "3": 27, "4": 5, "5": 4, "6": 4, "7 to 36": 17}, "modes_that_carry_the_most_heat": [{"branch": 3, "at": "q = (0, 0, 1/7)", "equivalent_wavevectors": 2, "frequency_cm-1": 19, "speed_km_per_s": 3.3, "lifetime_ps": 130, "percent_of_heat": 4.8}, {"branch": 3, "at": "q = (1/7, 0, 0)", "equivalent_wavevectors": 2, "frequency_cm-1": 23, "speed_km_per_s": 3.6, "lifetime_ps": 85, "percent_of_heat": 4.3}, {"branch": 1, "at": "q = (1/7, 0, 1/7)", "equivalent_wavevectors": 4, "frequency_cm-1": 18, "speed_km_per_s": 2.1, "lifetime_ps": 120, "percent_of_heat": 3.2}, {"branch": 1, "at": "q = (1/7, 1/13, 0)", "equivalent_wavevectors": 4, "frequency_cm-1": 19, "speed_km_per_s": 2.2, "lifetime_ps": 110, "percent_of_heat": 3.1}, {"branch": 3, "at": "q = (0, 1/13, 0)", "equivalent_wavevectors": 2, "frequency_cm-1": 21, "speed_km_per_s": 3.7, "lifetime_ps": 53, "percent_of_heat": 2.5}, {"branch": 3, "at": "q = (1/7, 0, 1/7)", "equivalent_wavevectors": 4, "frequency_cm-1": 30, "speed_km_per_s": 3.4, "lifetime_ps": 24, "percent_of_heat": 1.7}, {"branch": 1, "at": "q = (0, 1/13, 1/7)", "equivalent_wavevectors": 4, "frequency_cm-1": 15, "speed_km_per_s": 1.9, "lifetime_ps": 80, "percent_of_heat": 1.7}, {"branch": 3, "at": "q = (1/7, 1/13, 1/7)", "equivalent_wavevectors": 8, "frequency_cm-1": 37, "speed_km_per_s": 3.5, "lifetime_ps": 11, "percent_of_heat": 1.5}], "heat_capacity_weighted_anharmonic_linewidth_percent_of_frequency": 2.7, "that_linewidth_without_four_phonon_scattering_percent": 1.5, "cubic_forces_at_classical_thermal_displacements_percent_of_harmonic": 25, "four_phonon_percent_of_heat_carrying_phonons_scattering": 11, "tunnelling_percent_of_conductivity": 5}, "structure": {"cell": {"a": 7.641, "b": 4.565, "c": 8.29}, "sites": [["Na", "4c", 0.0151, 0.25, 0.1855], ["Li", "4c", 0.1428, 0.25, 0.5711], ["Te", "4c", 0.2738, 0.25, 0.8921]], "relaxed_in": "r²SCAN+rVV10", "starting_structure": "a measured one from the Crystallography Open Database"}, "ground_state": {"method": "r²SCAN+rVV10", "program": "dft", "energy_above_hull_meV_per_atom": 0, "magnetic_order": "none"}, "notes_on_the_results": {"notes": ["The conductivity would be 14% higher without four-phonon scattering, and 1% lower in the relaxation-time approximation.", "Our own correction for the longest sound waves, which phono3py's mesh samples poorly, gives 12% of the conductivity.", "The grains' walls are taken to scatter every phonon. The conductivity in grains includes 0.11 W/(m K) of tunnelling, which was calculated again with the walls' scattering added to the modes' widths. The values by axis within one grain include tunnelling.", "Tunnelling isn't calculated again for the mean values without four-phonon scattering and with one isotope of each element, but is held at 0.11 W/(m K).", "By the fitted force constants, the lowest optical mode at Γ is 56 cm⁻¹, moving the atoms mostly along c, with 90% of its kinetic energy on Te; and the lowest mode of the waves that double the cell, at q = (1/2, 0, 0), is 40 cm⁻¹, moving the atoms mostly along c, with 83% of its kinetic energy on Te and 14% on Na. Under 40 cm⁻¹ the fit can be off by tens of cm⁻¹, and can hide a weak instability. A mode can be low because its atoms are heavy, so these shares needn't show which atom is held most loosely.", "A separate calculation of its harmonic spectrum, by frozen waves, found no imaginary mode at its own wavevectors."]}, "run_times": {"this_property": ["Drawing of randomly displaced supercells: 2 s on 4 vCPUs (AMD EPYC).", "r²SCAN+rVV10 single point, 122 runs: from 6 s (36 atoms, 8 k-points) to 21 s (48 atoms, 18 k-points) on 16 vCPUs (AMD EPYC), summing to 22 min.", "r²SCAN DFPT permittivity and Born charges with their ground state (12 atoms, 45 k-points, further k-points of its own for the field's response): 22 s on 16 vCPUs (AMD EPYC).", "phono3py and FourPhonon, phonon Boltzmann transport with three-phonon scattering and randomly sampled four-phonon processes, after a fit of force constants to given forces (12 atoms, 637 three-phonon q-points): 1.9 min on 16 vCPUs (Intel Xeon).", "Together these used 6.5 vCPU-hours."]}}